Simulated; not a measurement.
{"formula": "ZnIrAsO6", "space_group": "P-31c", "property": "magnetic ground state among collinear orders", "method": {"name": "r²SCAN", "program": "The DFT code, and the DFT code for spin–orbit coupling, in r²SCAN's locally collinear form", "known_error": "On oxides and halides that come out as metals without a U in our tests, it told rightly whether a magnet has a net moment or is an antiferromagnet in 25 of 44, and gave moments to 32 of 38 that have no magnetic order. Its competing phases and elements may have used any of our builds. Put on one zero, their energies agreed within 0.13 meV per atom in nine of ten, but about one magnetic run in fifty ended in another state."}, "notes": ["The moments are spins alone, and a site's is that within a sphere whose radius is about 0.4 of its atom's shortest bond. That holds only a third to three quarters of a 4d or 5d ion's spin.", "The values with spin–orbit coupling rest on a further run, with no atom moved and the spins started along c. All the others leave it out.", "Without a U, r²SCAN can turn an insulating oxide or halide with moments into a metal.", "The magnetic orders were compared without spin–orbit coupling, which is strong on Ir, and can change which is lowest.", "r²SCAN can give a metal moments that are too large, or that the real one lacks, and can choose the wrong order."], "caution": "Some of these results are doubtful; see the notes after them.", "values": {"magnetic_order": "antiferromagnetic", "kind_of_order_is_decided_in_this_method": true, "net_moment_μB_per_formula_unit": 0.0, "site_moments_μB": {"Ir": [0.73, -0.73], "O": [0.13, -0.13]}, "with_spin_orbit": {"sizes_of_spin_moments_μB": {"Ir": 0.66}}, "without_it_on_the_same_k_points": {"sizes_of_spin_moments_μB": {"Ir": 0.73}}, "list_of_orders": [{"order": "the ground state's order (spins opposed in none of the Ir–Ir pairs at 4.98 Å and all at 5.25 Å)", "energy_meV_per_magnetic_atom": -8.3}, {"order": "spins opposed in none of the Ir–Ir pairs at 4.98 Å and half at 5.25 Å", "energy_meV_per_magnetic_atom": -4.0}, {"order": "parallel spins", "energy_meV_per_magnetic_atom": 0}, {"order": "spins opposed in 2/3 of the Ir–Ir pairs at 4.98 Å and 2/3 at 5.25 Å", "energy_meV_per_magnetic_atom": 85}]}, "structure": {"cell": {"a": 4.982, "c": 8.78}, "sites": [["Zn", "2b", 0, 0, 0], ["Ir", "2c", "1/3", "2/3", 0.25], ["As", "2d", "2/3", "1/3", 0.25], ["O", "12i", 0.0166, 0.3628, 0.6351]], "relaxed_in": "r²SCAN", "starting_structure": "a calculated one from the Alexandria database"}, "ground_state": {"method": "r²SCAN", "program": "The DFT code, and the DFT code for spin–orbit coupling, in r²SCAN's locally collinear form", "energy_above_hull_meV_per_atom": 70}, "notes_on_the_results": {"notes": ["By their coarse meshes of k-points, the list's energies can be several meV off.", "Spins are parallel out to 4.98 Å, and opposed in all of the Ir–Ir pairs at 5.25 Å and in all at 7.24 Å. The spins form alternating (001) layers, 4.4 Å apart.", "This is the lowest state found from seven collinear starts. The list's distances and energies, per Ir, are from rougher runs with fewer k-points, on the structure relaxed from parallel spins. With the full k-points, and relaxed only where that promised a gain, this state lies 8.3 meV per Ir below parallel spins. Relaxing this order promised next to no gain, so its structure is the one to which the parallel start relaxed. The list leaves out further states, from +85 up.", "The Ir ions lie on a symmetry axis and, by a rough count from the net moment, may have their d level partly filled, and no run started from a Jahn–Teller distortion that alternates from ion to ion. So r²SCAN could have missed a gap that needs such a distortion, or an order of the orbitals or charges.", "By the formula's charges, its Ir has four 5d electrons, and in an octahedron spin–orbit coupling usually leaves such an ion with no moment (J = 0). So the real crystal may well have no moments on Ir, and no order of them. In our tests K₂OsBr₆ and Ba₂YIrO₆ kept their moments even with the coupling, though both are really non-magnetic (Warzanowski et al., doi:10.1103/PhysRevB.108.125120, 2023; and Hammerath et al., arXiv:1707.06027, 2017).", "With spin–orbit coupling, Ir's spin density can point many ways within each atom, and r²SCAN has no unique form for that. The run with it takes the locally collinear form, which follows the spin's direction at each point. The gap and Ir's spin can depend strongly on that choice, and on the code. The projected form, which is the DFT code's default and takes only the spin along one axis, tends to give narrower gaps, and the multicollinear form wider ones. None is known to be the most accurate.", "The integral of the spin density's size, whatever its direction, is 1.77 μB per formula unit with the coupling and 1.98 without it."]}}